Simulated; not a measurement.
{"material": "amorphous SiO₂/largely crystalline HfO₂ with an oxide layer of 50% Eu and 50% Rb", "family": "dipole layers between amorphous silica and largely crystalline hafnia", "design": {"dopant": "Eu", "codopant": "Rb", "share": 50}, "added_cations_1e14_per_cm2": {"Eu": 3.63, "Rb": 3.63}, "method": "Learned potentials made this structure. NEP89 quenched the two films, and PET-MAD relaxed them, and then, with every mass set to 25 u, melted the middle of the stack at 5000 K, held it at 3200 K for 4.5 ps, cooled it to 1400 K in 9 ps and then to 100 K, and relaxed it. r²SCAN in VASP at 420 eV (PAW, Γ point, dipole correction) then relaxed it for up to 12 steps, towards 0.12 eV/Å. Atoms tagged 0 stayed where the potentials put them, and those tagged 2 moved as one body. A threshold shift is the vacuum step of a blank, which is the same stack with a layer of HfO₂, less this stack's. The learned potential is poor for open 4f shells, so it melted Y in place of Eu, and only the DFT relaxation tells the two apart. There Eu is trivalent, with its 4f electrons held in the core, so their levels are left out of the gap. Our DFT code has no PAW file of Eu, Gd or Yb with 4f in the core, so VASP calculated these cells. The undoped ones are our DFT code's.", "check_against_measurements": "This method missed its check: for six elements, differences between mean shifts were 0.32 V off, where 0.25 was allowed and predicting no change gives 0.44. That supports a large change's direction, and not its size. The other quantities are unchecked. No measured shift was compared for Eu. No measured shift was compared for Rb.", "limits": "There is no silicon channel, gate metal or fixed charge, and the layer was put at the interface by hand. The potentials have no explicit long-range electrostatics. PET-MAD's energies favour large dipoles more than r²SCAN's do, so it probably exaggerates differences between layers. The slab's free faces can set its gap. The melt's height is fixed by an assumed volume for each oxide, which the added thickness mostly repeats.", "note": "This is one small glass. Its step scatters from glass to glass by 0.6 to 1.2 V, depending on the layer, so only the mean of many is a prediction. A state's shares are of its weight inside VASP's PAW spheres, and another division would give other shares.", "zero_of_the_shifts": "The blank only adds HfO₂ to HfO₂, which should shift nothing, yet its vacuum step lies 0.26 ± 0.05 V from that of the stack with no layer, for an unknown cause. So the zero of these shifts is unsure by about that much, and those from the blank were mostly more negative than the measured ones.", "threshold_shift_of_all_cells_V": {"mean": -1.35, "standard_error": 0.097, "cells": 124, "mean_from_the_stack_with_no_layer": -1.085}, "r2SCAN": {"vacuum_step_hafnia_less_silica_eV": -0.337, "slab_gap_eV": 3.928, "highest_filled_state_shares": {"Si": 0.0, "O": 0.81, "Hf": 0.06, "Rb": 0.0, "Eu": 0.13}, "lowest_empty_state_shares": {"Si": 0.0, "O": 0.13, "Hf": 0.85, "Rb": 0.0, "Eu": 0.01}, "threshold_shift_V": -1.58, "largest_force_left_eV_per_angstrom": 0.085, "dopants": {"Eu": {"effective_coordination_number": 5.53, "oxygen_bond_angstrom": 2.317, "share_of_its_oxygens_on_Si": 0.27, "share_of_its_oxygens_on_Hf": 0.73}, "Rb": {"effective_coordination_number": 6.31, "oxygen_bond_angstrom": 2.935, "share_of_its_oxygens_on_Si": 0.7, "share_of_its_oxygens_on_Hf": 0.39}}, "Si_O_Si_bridges": 44, "oxygens_on_one_Si": 8, "O_O_bonds": 0}, "structure_from_the_learned_potentials": {"cell_angstrom": [10.5, 10.5, 29.0], "elements": "Si Si O O Si O Si O O O O O Si O O O Si O O O O Si O O Si O O O O O Si O O O O O O Si O O Si O O O Si O O O O O O Si O Si O O O Si O Si Si O Si Si Si Si Si O Si O Si O O O O Hf O Hf O O Hf O O Hf Hf Hf O Hf Hf O Hf O O O O O O O O Hf Hf O O O Hf Hf O Hf O O O O O Hf O O Hf Hf O O O Hf O O O O O Hf O O O Hf Hf O O O O Hf Hf Hf O O O O Rb Rb O O Eu O Rb Eu O Eu Rb O O O O Eu", "tags": "1110110010101001010011110011100110001110111001110010000001111010000001102221222211111211211112222121222122122211211222111121112111222122112121211111111111111111", "positions_angstrom": [[8.753, 8.868, 14.082], [9.215, 4.995, 12.838], [9.409, 7.566, 9.985], [8.092, 8.083, 7.633], [0.094, 2.36, 8.846], [8.364, 8.316, 12.548], [3.524, 4.917, 7.658], [3.116, 3.634, 6.714], [1.898, 9.618, 10.111], [4.098, 6.416, 5.167], [4.218, 3.258, 11.263], [0.769, 2.7, 5.737], [1.337, 10.186, 11.563], [2.774, 8.664, 6.136], [2.64, 6.227, 7.299], [7.749, 1.775, 9.466], [5.498, 5.743, 5.799], [0.084, 3.205, 10.238], [1.29, 6.825, 5.211], [4.812, 10.078, 5.731], [4.295, 8.359, 10.017], [4.605, 4.614, 10.452], [10.426, 5.996, 13.211], [3.866, 0.463, 10.732], [6.309, 0.128, 5.925], [5.06, 5.32, 7.305], [5.173, 8.342, 12.481], [4.391, 6.0, 11.305], [3.503, 4.674, 9.247], [6.863, 2.955, 7.368], [2.055, 2.389, 6.694], [5.28, 1.951, 9.315], [2.307, 9.741, 12.727], [10.346, 6.828, 7.552], [1.585, 2.335, 8.252], [8.13, 5.674, 8.646], [1.064, 1.324, 11.815], [8.733, 0.766, 10.18], [5.702, 1.303, 12.156], [6.619, 6.899, 5.743], [10.346, 2.41, 11.654], [10.09, 0.857, 9.254], [6.638, 7.021, 10.525], [3.594, 10.123, 8.166], [2.75, 7.057, 5.906], [8.492, 5.199, 11.332], [6.184, 4.523, 10.066], [8.138, 9.789, 10.328], [6.418, 1.572, 5.166], [9.166, 7.465, 5.311], [9.022, 1.466, 11.609], [3.431, 10.082, 6.559], [10.021, 4.987, 5.8], [7.791, 7.989, 6.025], [2.642, 0.963, 6.196], [6.151, 4.342, 5.191], [6.517, 0.387, 7.51], [5.174, 7.499, 11.152], [10.407, 9.428, 11.565], [3.469, 9.738, 9.719], [4.873, 1.765, 10.893], [9.66, 3.036, 7.721], [7.407, 5.597, 10.173], [9.029, 7.041, 8.472], [10.364, 6.546, 5.941], [6.956, 3.012, 5.735], [6.589, 1.735, 8.395], [8.534, 3.008, 5.338], [9.867, 3.431, 6.146], [10.034, 3.506, 12.783], [9.035, 8.697, 11.137], [7.341, 9.453, 5.472], [5.971, 7.224, 23.828], [8.363, 8.973, 21.821], [3.163, 0.223, 23.776], [8.34, 1.924, 19.628], [5.642, 1.974, 22.017], [9.78, 0.22, 22.306], [5.97, 0.224, 23.829], [3.114, 8.975, 21.819], [7.97, 8.817, 19.667], [7.844, 8.099, 15.183], [3.968, 0.065, 20.115], [2.964, 5.234, 19.726], [0.21, 0.252, 18.367], [7.114, 8.973, 23.406], [9.377, 3.792, 20.183], [5.583, 3.906, 17.886], [4.529, 7.224, 22.302], [6.186, 4.105, 16.078], [0.272, 7.473, 18.173], [3.945, 8.518, 17.937], [2.009, 0.867, 17.667], [5.642, 5.473, 22.016], [3.113, 1.975, 21.819], [0.721, 0.22, 23.832], [3.113, 5.477, 21.82], [6.781, 8.703, 18.054], [8.411, 3.725, 23.78], [8.114, 5.362, 19.766], [1.866, 5.471, 23.407], [5.97, 3.725, 23.83], [0.391, 8.972, 22.019], [4.375, 2.335, 17.699], [7.116, 5.473, 23.407], [1.866, 1.972, 23.406], [7.082, 5.741, 18.026], [7.115, 1.973, 23.407], [0.721, 3.722, 23.834], [3.162, 3.724, 23.775], [2.49, 6.462, 14.822], [4.263, 7.238, 20.185], [8.363, 1.975, 21.822], [3.492, 7.729, 16.058], [10.336, 8.549, 14.33], [3.163, 7.224, 23.778], [9.778, 7.221, 22.307], [4.53, 3.725, 22.302], [9.444, 7.019, 19.812], [7.066, 3.468, 19.207], [4.406, 3.754, 20.192], [0.548, 6.861, 15.014], [0.391, 5.472, 22.02], [5.896, 0.547, 16.131], [9.403, 9.134, 18.027], [5.345, 6.993, 16.276], [0.39, 1.972, 22.022], [3.988, 0.78, 16.382], [1.81, 6.784, 19.184], [7.351, 0.214, 19.797], [0.722, 7.222, 23.831], [1.867, 8.97, 23.406], [9.779, 3.721, 22.308], [9.914, 6.32, 16.62], [8.412, 7.224, 23.781], [8.412, 0.222, 23.779], [1.148, 9.18, 19.211], [3.045, 8.852, 19.701], [4.53, 0.225, 22.304], [5.536, 7.176, 18.449], [5.641, 8.974, 22.016], [6.888, 7.138, 20.103], [8.363, 5.476, 21.822], [4.284, 5.453, 18.147], [0.826, 0.674, 14.754], [4.065, 4.237, 14.172], [8.101, 5.005, 13.974], [9.058, 1.329, 17.754], [7.357, 6.012, 15.81], [1.442, 8.017, 16.601], [1.548, 6.609, 10.889], [4.337, 10.254, 13.258], [8.554, 10.418, 14.483], [3.092, 2.051, 19.5], [7.295, 2.321, 14.154], [3.627, 1.534, 14.675], [1.813, 3.767, 19.365], [10.0, 0.623, 20.156], [3.714, 9.469, 15.269], [7.675, 10.065, 16.553]]}, "structure_after_r2SCAN": {"cell_angstrom": [10.5, 10.5, 29.0], "elements": "Si Si O O Si O Si O O O O O Si O O O Si O O O O Si O O Si O O O O O Si O O O O O O Si O O Si O O O Si O O O O O O Si O Si O O O Si O Si Si O Si Si Si Si Si O Si O Si O O O O Hf O Hf O O Hf O O Hf Hf Hf O Hf Hf O Hf O O O O O O O O Hf Hf O O O Hf Hf O Hf O O O O O Hf O O Hf Hf O O O Hf O O O O O Hf O O O Hf Hf O O O O Hf Hf Hf O O O O Rb Rb O O Eu O Rb Eu O Eu Rb O O O O Eu", "tags": "1110110010101001010011110011100110001110111001110010000001111010000001102221222211111211211112222121222122122211211222111121112111222122112121211111111111111111", "positions_angstrom": [[8.844, 8.448, 14.091], [9.072, 4.706, 12.756], [9.473, 7.507, 9.971], [8.092, 8.083, 7.633], [0.086, 2.304, 8.822], [8.459, 8.087, 12.511], [3.524, 4.917, 7.658], [3.116, 3.634, 6.714], [1.91, 9.526, 10.076], [4.098, 6.416, 5.167], [4.177, 3.176, 11.24], [0.769, 2.7, 5.737], [1.399, 10.068, 11.555], [2.774, 8.664, 6.136], [2.64, 6.227, 7.299], [7.747, 1.694, 9.472], [5.498, 5.743, 5.799], [0.093, 3.082, 10.242], [1.29, 6.825, 5.211], [4.812, 10.078, 5.731], [4.333, 8.293, 9.983], [4.583, 4.525, 10.423], [10.179, 5.757, 13.251], [3.881, 0.378, 10.711], [6.309, 0.128, 5.925], [5.06, 5.32, 7.305], [5.256, 8.169, 12.45], [4.396, 5.917, 11.258], [3.486, 4.606, 9.224], [6.863, 2.955, 7.368], [2.055, 2.389, 6.694], [5.278, 1.912, 9.314], [2.378, 9.551, 12.674], [10.346, 6.828, 7.552], [1.585, 2.335, 8.252], [8.13, 5.674, 8.646], [1.136, 1.203, 11.8], [8.744, 0.652, 10.125], [5.695, 1.252, 12.156], [6.619, 6.899, 5.743], [10.392, 2.247, 11.629], [10.071, 0.781, 9.156], [6.653, 6.92, 10.467], [3.594, 10.123, 8.166], [2.75, 7.057, 5.906], [8.472, 5.005, 11.237], [6.152, 4.43, 10.004], [8.165, 9.675, 10.327], [6.418, 1.572, 5.166], [9.166, 7.465, 5.311], [9.08, 1.291, 11.569], [3.431, 10.082, 6.559], [10.021, 4.987, 5.8], [7.791, 7.989, 6.025], [2.642, 0.963, 6.196], [6.151, 4.342, 5.191], [6.517, 0.387, 7.51], [5.201, 7.387, 11.093], [10.442, 9.354, 11.593], [3.483, 9.66, 9.702], [4.854, 1.69, 10.888], [9.66, 3.036, 7.721], [7.389, 5.488, 10.122], [9.029, 7.041, 8.472], [10.364, 6.546, 5.941], [6.956, 3.012, 5.735], [6.589, 1.735, 8.395], [8.534, 3.008, 5.338], [9.867, 3.431, 6.146], [10.038, 3.31, 12.767], [9.093, 8.599, 11.134], [7.341, 9.453, 5.472], [5.957, 6.357, 23.7], [8.349, 8.106, 21.693], [3.15, -0.644, 23.648], [8.339, 1.104, 19.529], [5.628, 1.106, 21.889], [9.766, -0.647, 22.178], [5.956, -0.643, 23.701], [3.1, 8.107, 21.691], [7.953, 7.969, 19.527], [7.955, 7.548, 15.107], [3.995, -0.81, 20.022], [2.978, 4.431, 19.602], [0.167, -0.57, 18.243], [7.101, 8.106, 23.278], [9.363, 2.948, 20.067], [5.608, 3.124, 17.789], [4.515, 6.356, 22.174], [6.212, 3.342, 15.998], [0.274, 6.704, 18.164], [3.947, 7.715, 17.847], [1.966, 0.092, 17.516], [5.628, 4.606, 21.888], [3.099, 1.107, 21.691], [0.708, -0.647, 23.704], [3.099, 4.61, 21.692], [6.816, 7.775, 17.874], [8.398, 2.857, 23.652], [8.086, 4.515, 19.668], [1.853, 4.603, 23.279], [5.957, 2.857, 23.702], [0.378, 8.105, 21.891], [4.502, 1.459, 17.674], [7.102, 4.606, 23.279], [1.852, 1.104, 23.278], [7.005, 4.895, 17.962], [7.102, 1.105, 23.279], [0.707, 2.854, 23.706], [3.148, 2.856, 23.647], [2.389, 5.989, 14.596], [4.265, 6.384, 20.066], [8.349, 1.107, 21.694], [3.451, 7.126, 15.92], [10.437, 8.179, 14.366], [3.149, 6.357, 23.65], [9.765, 6.354, 22.179], [4.516, 2.857, 22.174], [9.421, 6.187, 19.717], [7.068, 2.634, 19.118], [4.389, 2.945, 20.073], [0.492, 6.408, 15.013], [0.377, 4.604, 21.892], [5.692, -0.217, 15.633], [9.404, 8.326, 17.963], [5.257, 6.262, 16.106], [0.376, 1.104, 21.894], [3.823, 0.138, 16.299], [1.81, 6.019, 19.18], [7.333, -0.627, 19.487], [0.709, 6.354, 23.703], [1.854, 8.103, 23.278], [9.765, 2.854, 22.18], [9.899, 5.673, 16.565], [8.398, 6.356, 23.653], [8.398, -0.645, 23.651], [1.167, 8.426, 19.119], [3.033, 8.006, 19.611], [4.516, -0.642, 22.176], [5.485, 6.353, 18.346], [5.627, 8.107, 21.888], [6.869, 6.309, 19.985], [8.349, 4.608, 21.694], [4.269, 4.638, 18.007], [0.677, 0.479, 14.717], [4.113, 3.739, 14.167], [7.868, 4.536, 13.775], [9.074, 0.588, 17.657], [7.344, 5.434, 15.745], [1.476, 7.287, 16.629], [1.673, 6.725, 11.524], [4.474, 10.043, 13.338], [8.569, 9.958, 14.571], [3.048, 1.214, 19.407], [7.472, 1.84, 14.082], [3.39, 1.119, 14.757], [1.811, 3.015, 19.166], [9.965, -0.22, 20.031], [3.515, 8.889, 15.193], [7.494, 9.479, 16.543]]}, "run_times": ["melt and quench of 2 cells with the learned potential PET-MAD, 64 runs (160 atoms): 1,997 to 6,272 s each on 4 vCPUs (AMD EPYC, Intel Xeon).", "r²SCAN relaxation in VASP, 124 runs (160 atoms): 859 to 5,820 s each on 16 vCPUs (AMD EPYC, Intel Xeon).", "HSE06 single point in VASP, 4 runs (160 atoms): 1,174 to 1,704 s each on 16 vCPUs (AMD EPYC).", "r²SCAN relaxation in VASP, with no result as it passed its time limit: 24,004 s on 16 vCPUs (AMD EPYC)."]}